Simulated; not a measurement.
{"material": "Al0.75Sc0.25N with B on 4.17% of the cation sites, stress-free", "wanted": "its permittivity, stiffness and piezoelectric constants", "series": ["Wurtzites with 2 B on cation sites, in a cell of 48 formula units, stress-free: the host changes", "Al0.75Sc0.25N with n B on cation sites, in a cell of 48 formula units, stress-free: the number n changes", "Al0.75Sc0.25N with 2 X on cation sites, in a cell of 48 formula units, stress-free: the element X changes"], "method": "Plane-wave PAW DFT in our DFT code, at 0 K, in a neutral periodic cell of 48 formula units, Al34Sc12B2N48, with a smooth cutoff centred at 570 eV (510 in HSE06). Structures were searched with the learned potential PET-MAD, and relaxed on the forces of r²SCAN+rVV10. The cations are in one fixed quasi-random arrangement. The cell's a and c are relaxed, and it keeps its hexagonal shape. Values in r²SCAN, PBEsol, LDA and HSE06 are each relaxed again in that functional, on its own lattice. Gaps are between the last filled and the first empty level on four k-points that include Γ, after a search for lower electronic states. Optical permittivities and Born charges are by perturbation theory, on k-points that our DFT code refines. The ions' harmonic response, the stiffness and the Berry phases are by finite differences on the k-point (¼, ¼, ¼), and in HSE06 on those four points.", "definitions": "Permittivities are relative and at fixed strain, stiffnesses are at fixed field, and piezoelectric constants are the proper ones. All are those of one domain, with no part from moving walls, hopping defects or a change of phase. Axis 3 is c, from a cation to the anion that it bonds along c, and the tensors are averaged about it. d33f = e33/C33 and e31f = e31 − e33·C13/C33 are a clamped film's, kt² = e33²/(e33² + ε₀·ε33·C33), and the sound speed is the longitudinal one at open circuit. The effective polar frequency is that at which one vibration with all the Born charges' strength would give the ions' part of the permittivity. The shifts are means along axis 3, for a field or a strain along it, and linearity is tested only there. Coordinations are Hoppe's effective ones.", "known_errors": ["Mean errors of r²SCAN+rVV10 against measurements at room temperature, with marks that were set beforehand: undoped wurtzites' stiffness, 5% on 15 values (mark 10%); undoped wurtzites' piezoelectric constants, 17% on 6 values (mark 20%); undoped wurtzites' static permittivity, 8% on 5 values (mark 15%); AlScN's stiffness, 5% on 14 values (mark 10%) and 8% on 6 changes with doping (mark 50%); AlScN's piezoelectric constants e, 10% on 11 values (mark 20%) and 22% on 2 changes with doping (mark 50%); AlScN's piezoelectric constants d, 13% on 7 values (mark 30%); d33 in wurtzite alloys other than AlScN, 57% on 4 values (mark 30%), which misses; their gain in d33, 37% on 6 changes with doping (mark 50%); AlN alloys' coupling, 36% on 7 values (mark 30%) and 65% on 2 changes with doping (mark 50%), which misses; AlN alloys' sound speed, 6% on 5 values (mark 7%) and 20% on 3 changes with doping (mark 50%); AlN alloys' static permittivity, 19% on 8 values (mark 20%); wurtzites' optical permittivity, 12% on 11 values (mark 10%) and 37% on 5 changes with doping (mark 50%), which misses.", "For AlN and its alloys alone, the sizes were off by these amounts: static permittivity −35 to +15% (9 values); constants e −13 to +24% (14 values); constants d −22 to +28% (9 values); coupling −4 to +94% (7 values); stiffness −16 to +14% (19 values); optical permittivity −6 to −3% (3 values).", "Most alloys' measured values are films' or resonators', and laboratories differ by up to about half, so that error may not all be the method's. Strained films, GaN's piezoelectric constants and hosts other than AlN, GaN and ZnO weren't checked against measurements.", "Against denser k-meshes, in three alloys, the semilocal permittivities, stiffnesses and e33 moved by 0.2% at most, and the shears' e by under 2%.", "In 8 polar cells VASP, along our DFT code's patterns of shifts, differed on average by 12.6% in the ions' part of ε33, 1.2% in e33 and 0.3% in C33.", "In 12 nitride alloys, the standard deviation between two or three quasi-random arrangements was 0 to 8% in e33, 1 to 12% in d33f and 0 to 5% in ε33."], "phases": {"wurtzite": {"static_permittivity_33": {"r²SCAN+rVV10": 12.73, "r²SCAN": 12.78, "PBEsol": 13.37, "LDA": 13.1, "HSE06": 12.46}, "static_permittivity_11": {"r²SCAN+rVV10": 9.49, "r²SCAN": 9.56, "PBEsol": 9.93, "LDA": 9.71, "HSE06": 9.25}, "optical_permittivity_33": {"r²SCAN+rVV10": 5.09, "r²SCAN": 5.07, "PBEsol": 5.57, "LDA": 5.5, "HSE06": 4.87}, "optical_permittivity_11": {"r²SCAN+rVV10": 4.86, "r²SCAN": 4.84, "PBEsol": 5.28, "LDA": 5.23, "HSE06": 4.66}, "e33_C_per_m2": {"r²SCAN+rVV10": 2.22, "r²SCAN": 2.13, "PBEsol": 2.39, "LDA": 2.52, "HSE06": 2.26}, "e31_C_per_m2": {"r²SCAN+rVV10": -0.66, "r²SCAN": -0.61, "PBEsol": -0.72, "LDA": -0.77, "HSE06": -0.67}, "e15_C_per_m2": {"r²SCAN+rVV10": -0.2, "r²SCAN": -0.18, "PBEsol": -0.24, "LDA": -0.26, "HSE06": -0.21}, "d33_pm_per_V": {"r²SCAN+rVV10": 14.6, "r²SCAN": 13.6, "PBEsol": 18.4, "LDA": 19.3, "HSE06": 15.0}, "d31_pm_per_V": {"r²SCAN+rVV10": -5.4, "r²SCAN": -5.0, "PBEsol": -6.7, "LDA": -7.1, "HSE06": -5.5}, "d15_pm_per_V": {"r²SCAN+rVV10": -1.9, "r²SCAN": -1.7, "PBEsol": -2.4, "LDA": -2.5, "HSE06": -1.9}, "d33f_pm_per_V": {"r²SCAN+rVV10": 8.93, "r²SCAN": 8.49, "PBEsol": 10.58, "LDA": 10.85, "HSE06": 9.13}, "e31f_C_per_m2": {"r²SCAN+rVV10": -1.84, "r²SCAN": -1.71, "PBEsol": -2.11, "LDA": -2.28, "HSE06": -1.88}, "thickness_coupling_kt2_percent": {"r²SCAN+rVV10": 15.0, "r²SCAN": 13.8, "PBEsol": 17.6, "LDA": 19.1, "HSE06": 15.8}, "C33_GPa": {"r²SCAN+rVV10": 249, "r²SCAN": 251, "PBEsol": 226, "LDA": 232, "HSE06": 248}, "C11_GPa": {"r²SCAN+rVV10": 333, "r²SCAN": 331, "PBEsol": 315, "LDA": 330, "HSE06": 336}, "C12_GPa": {"r²SCAN+rVV10": 152, "r²SCAN": 148, "PBEsol": 149, "LDA": 159, "HSE06": 152}, "C13_GPa": {"r²SCAN+rVV10": 132, "r²SCAN": 130, "PBEsol": 131, "LDA": 139, "HSE06": 133}, "C44_GPa": {"r²SCAN+rVV10": 107, "r²SCAN": 107, "PBEsol": 101, "LDA": 105, "HSE06": 110}, "sound_speed_along_c_km_per_s": {"r²SCAN+rVV10": 9.3, "r²SCAN": 9.3, "PBEsol": 9.0, "LDA": 9.1, "HSE06": 9.32}, "gap_eV": {"r²SCAN+rVV10": 3.75, "r²SCAN": 3.78, "PBEsol": 3.25, "LDA": 3.22, "HSE06": 4.64}, "lattice_constants_A": {"r²SCAN+rVV10": [3.201, 4.96], "r²SCAN": [3.203, 4.973], "PBEsol": [3.207, 4.949], "LDA": [3.183, 4.902], "HSE06": [3.201, 4.956]}, "what_explains_them_in_r²SCAN+rVV10": {"c_over_a": 1.55, "mean_u": 0.3916, "least_and_most_buckling_of_a_column_A": [0.32, 0.72], "volume_per_cation_site_A3": 22.0, "density_g_per_cm3": 3.382, "by_element": {"Al": {"coordination": 4.0, "bond_A": 1.899, "bader_charge_e": 2.49, "born_charge_11_33_e": [2.6, 2.75], "shift_against_N_pm_per_MV_per_cm": 0.26, "shift_against_N_pm_per_percent_of_strain": 1.02}, "Sc": {"coordination": 4.0, "bond_A": 2.069, "bader_charge_e": 1.88, "born_charge_11_33_e": [3.0, 3.24], "shift_against_N_pm_per_MV_per_cm": 0.44, "shift_against_N_pm_per_percent_of_strain": 2.28}, "B": {"coordination": 3.8, "bond_A": 1.672, "bader_charge_e": 2.16, "born_charge_11_33_e": [2.57, 2.52], "shift_against_N_pm_per_MV_per_cm": 0.46, "shift_against_N_pm_per_percent_of_strain": -0.3}, "N": {"coordination": 3.7, "bond_A": 1.907, "bader_charge_e": -2.33, "born_charge_11_33_e": [-2.7, -2.87]}}, "largest_shear_stress_that_the_held_shape_leaves_GPa": 1.5, "effective_polar_frequency_11_33_per_cm": [614, 506], "ions'_part_of_the_permittivity_33": {"linear": 7.64, "between fields of ±1 MV/cm": 7.63}, "with_the_ions_clamped": {"e33_C_per_m2": -0.51, "C33_GPa": 394}, "ions'_part_of_e33_C_per_m2": {"linear": 2.73, "between strains of ±0.5%": 2.73}}}}, "changes": {"from": "AlN with Sc on 25% of the cation sites, stress-free", "the wurtzite phase's static permittivity along c": {"r²SCAN+rVV10": 0.76, "r²SCAN": 0.8, "PBEsol": 0.57, "LDA": 0.52, "HSE06": 0.6, "methods_agree_on_the_sign": "yes"}, "the wurtzite phase's e33, in C/m²": {"r²SCAN+rVV10": -0.03, "r²SCAN": -0.04, "PBEsol": 0.03, "LDA": 0.03, "HSE06": -0.01, "methods_agree_on_the_sign": "no"}, "the wurtzite phase's d33 with its plane clamped, in pm/V": {"r²SCAN+rVV10": -0.13, "r²SCAN": -0.17, "PBEsol": 0.03, "LDA": 0.01, "HSE06": -0.07, "methods_agree_on_the_sign": "too close to tell"}, "the wurtzite phase's thickness coupling kt², in %": {"r²SCAN+rVV10": -1.1, "r²SCAN": -1.2, "PBEsol": -0.4, "LDA": -0.4, "HSE06": -0.8, "methods_agree_on_the_sign": "yes"}, "the wurtzite phase's C33, in GPa": {"r²SCAN+rVV10": 1, "r²SCAN": 0, "PBEsol": 2, "LDA": 2, "HSE06": 2, "methods_agree_on_the_sign": "too close to tell"}}, "r²SCAN+rVV10_structure_of_the_wurtzite_phase": {"cell_A": [[9.602, 0.0, 0.0], [0.0, 11.087, 0.0], [0.0, 0.0, 9.92]], "fractional_positions": {"Al": "0.9987 0.0041 0.9998; 0.1597 0.2525 0.0034; 0.9972 0.1649 0.2512; 0.1594 0.4195 0.2483; 0.9923 0.0032 0.5040; 0.1528 0.2542 0.5006; 0.9924 0.1741 0.7523; 0.1507 0.4155 0.7539; 0.9981 0.5028 0.9970; 0.1526 0.9161 0.2597; 0.9909 0.4991 0.5013; 0.1532 0.7508 0.4966; 0.9871 0.6611 0.7459; 0.1556 0.9159 0.7464; 0.3278 0.1724 0.2614; 0.5065 0.4088 0.2595; 0.5088 0.2472 0.4991; 0.3324 0.4958 0.0071; 0.5037 0.7471 0.9993; 0.5090 0.9190 0.2590; 0.5116 0.7483 0.5057; 0.5067 0.9109 0.7462; 0.8370 0.2524 0.9935; 0.6731 0.1613 0.2573; 0.6759 0.9982 0.5055; 0.8343 0.2545 0.5074; 0.6771 0.1707 0.7477; 0.6694 0.4998 0.9907; 0.8409 0.7466 0.0042; 0.8423 0.9148 0.2540; 0.6819 0.4994 0.5098; 0.8357 0.7496 0.4966; 0.6825 0.6664 0.7552; 0.8397 0.9141 0.7495", "Sc": "0.1491 0.7473 0.0033; 0.3301 0.9972 0.0045; 0.5020 0.2545 0.0022; 0.3326 0.9934 0.4848; 0.3262 0.1636 0.7366; 0.5074 0.4190 0.7365; 0.3296 0.6707 0.2442; 0.3266 0.4965 0.4868; 0.3283 0.6702 0.7442; 0.6737 0.9964 0.9920; 0.8412 0.4175 0.2424; 0.6748 0.6656 0.2418", "B": "0.0028 0.6740 0.2570; 0.8386 0.4230 0.7549", "N": "0.9999 0.0031 0.1922; 0.1603 0.2514 0.1961; 0.9936 0.1659 0.4434; 0.1429 0.4125 0.4365; 0.9952 0.0083 0.6941; 0.1467 0.2574 0.6895; 0.9989 0.1685 0.9431; 0.1628 0.4176 0.9481; 0.0132 0.5287 0.1894; 0.1379 0.7502 0.2143; 0.9955 0.6626 0.4264; 0.1441 0.9132 0.4469; 0.9802 0.4921 0.6979; 0.1420 0.7522 0.6903; 0.9832 0.6565 0.9308; 0.1533 0.9214 0.9369; 0.3301 0.9992 0.2258; 0.5021 0.2424 0.2146; 0.3285 0.1830 0.4553; 0.5202 0.4135 0.4554; 0.3322 0.9788 0.6965; 0.5131 0.2407 0.6894; 0.3207 0.1733 0.9464; 0.4987 0.4302 0.9425; 0.3366 0.4832 0.2067; 0.5036 0.7648 0.1879; 0.3333 0.6835 0.4586; 0.5217 0.9094 0.4479; 0.3127 0.4931 0.6925; 0.5208 0.7457 0.6955; 0.3369 0.6612 0.9643; 0.5000 0.9040 0.9345; 0.6732 0.9972 0.2030; 0.8338 0.2387 0.1859; 0.6745 0.1632 0.4497; 0.8334 0.4146 0.4465; 0.6743 0.0006 0.7001; 0.8343 0.2706 0.7001; 0.6788 0.1733 0.9353; 0.8367 0.4171 0.9292; 0.6571 0.4890 0.1813; 0.8662 0.7475 0.1979; 0.6716 0.6612 0.4508; 0.8356 0.9151 0.4451; 0.7050 0.4988 0.7042; 0.8353 0.7526 0.6877; 0.6731 0.6681 0.9517; 0.8504 0.9060 0.9404"}}, "run_times": ["one phase's search with PET-MAD, and its r²SCAN+rVV10 relaxations in our DFT code, 2 runs (96 atoms): 244 to 334 s each on 8 vCPUs (AMD EPYC).", "r²SCAN+rVV10 relaxations and responses to fields and strains, for 1 phase, in our DFT code (96 atoms): 689 s on 16 vCPUs (AMD EPYC).", "the phases relaxed again in r²SCAN, in our DFT code, with steps from PET-MAD (96 atoms): 43 s on 8 vCPUs (AMD EPYC).", "r²SCAN relaxations and responses to fields and strains, for 1 phase, in our DFT code (96 atoms): 386 s on 16 vCPUs (AMD EPYC).", "the phases relaxed again in PBEsol, in our DFT code, with steps from PET-MAD (96 atoms): 37 s on 8 vCPUs (AMD EPYC).", "PBEsol relaxations and responses to fields and strains, for 1 phase, in our DFT code (96 atoms): 289 s on 16 vCPUs (AMD EPYC).", "the phases relaxed again in LDA, in our DFT code, with steps from PET-MAD (96 atoms): 40 s on 8 vCPUs (AMD EPYC).", "LDA relaxations and responses to fields and strains, for 1 phase, in our DFT code (96 atoms): 315 s on 16 vCPUs (AMD EPYC).", "HSE06 relaxations and responses to fields and strains, for 1 phase, in our DFT code (96 atoms): 114 s on one H200."]}